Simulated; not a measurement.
{"formula": "Ni10GeB3", "space_group": "Fm-3m", "property": "relaxed structure and formation energy", "method": {"name": "r²SCAN", "program": "dft", "known_error": "On alloys and other crystals with few anions or none in our tests, it missed measured formation enthalpies by 0.05 eV per atom and volumes by 1.5% on average. Its competing phases and elements may have used any of our builds. Put on one zero, their energies agreed within 0.13 meV per atom in nine of ten, but about one magnetic run in fifty ended in another state."}, "notes": ["A learned potential took the relaxation's first steps, and DFT finished it. No distortion of lower symmetry was looked for, except any that an order of spins or orbitals brings, so the crystal may be unstable against one.", "The hull is built from a list of measured and predicted phases of these elements, in the same method. Most of those were relaxed by a learned potential and then loosely by DFT, which in a few left the potential's cell as it was.", "In our tests the cohesive energies of 22 transition metals missed by 0.4 eV per atom on average, and a compound carries its elements' errors in proportion.", "The states at the Fermi level are averaged over about 0.1 eV.", "A label such as Ni1 counts that element's sites, in the structure's order.", "The formation energy is relative to ferromagnetic fcc Ni, diamond Ge and α-rhombohedral B.", "Our list of phases has no other structure of this formula, so none was compared."], "values": {"formation_energy_eV_per_atom": -0.245, "energy_above_hull_meV_per_atom": 21, "cohesive_energy_eV_per_atom": 5.17, "band_gap_eV": 0.0, "states_at_fermi_level_per_eV_per_atom": 0.32, "unenhanced_sommerfeld_coefficient_mJ_per_K2_per_mol_of_atoms": 0.76, "density_g_per_cm3": 8.34, "volume_Å3_per_atom": 9.85, "magnetic_order": "none", "dimensions_of_bonding": 3, "is_polar": false, "nearest_neighbours_Å": {"Ni–B": 2.04, "Ni–Ge": 2.34}, "neighbours": {"Ni1": "3 B at 2.07 Å, 1 Ge at 2.34 Å and 9 Ni (3 at 2.47 and 6 at 2.58 Å)", "Ni2": "2 B at 2.04 Å (155° apart), 9 Ni (4 at 2.43, 1 at 2.44 and 4 at 2.58 Å) and 2 Ge at 2.86 Å", "Ge": "16 Ni (4 at 2.34 and 12 at 2.86 Å)", "B": "8 Ni (4 at 2.04 and 4 at 2.07 Å) [BNi₈ square antiprism]"}, "lowest_mixture_of_other_formulas": [{"formula": "Ni21Ge2B6", "space_group": "Fm-3m", "share_of_atoms": 0.829, "formation_energy_eV_per_atom": -0.261, "structure_is_from": "the Materials Project"}, {"formula": "Ni2B", "space_group": "I4/mcm", "share_of_atoms": 0.107, "formation_energy_eV_per_atom": -0.288, "structure_is_from": "the Materials Project"}, {"formula": "Ni6Ge2B", "space_group": "P-62m", "share_of_atoms": 0.064, "formation_energy_eV_per_atom": -0.281, "structure_is_from": "the Materials Project"}], "energy_above_that_mixture_meV_per_atom": 21}, "structure": {"cell": {"a": 10.331}, "sites": [["Ni", "32f", 0.3807, 0.3807, 0.3807], ["Ni", "48h", 0, 0.1665, 0.1665], ["Ge", "8c", 0.25, 0.25, 0.25], ["B", "24e", 0.2731, 0, 0]], "relaxed_in": "r²SCAN", "before_relaxation": {"source": "a calculated one from the Alexandria database", "space_group": "Fm-3m", "cell": {"a": 10.443}, "sites": [["Ni", "32f", 0.381, 0.381, 0.381], ["Ni", "48h", 0, 0.1664, 0.1664], ["Ge", "8c", 0.25, 0.25, 0.25], ["B", "24e", 0.273, 0, 0]]}}, "notes_on_the_results": {"notes": ["No lower state came from starting with parallel spins."]}, "run_times": {"relaxation_and_ground_state": ["The learned potential PET-OMat, first guess at the structure, which DFT may not use (28 atoms): 7 s on 4 vCPUs (AMD EPYC).", "r²SCAN single point, 5 runs (28 atoms): from 14 s (5×5×5 k-mesh, light settings) to 32 s (5×5×5 k-mesh, spin-polarised, light settings) on 4 vCPUs (Intel Xeon), summing to 2.1 min.", "r²SCAN relaxation (28 atoms, 5×5×5 k-mesh, 6 steps): 14 s on 16 vCPUs (Intel Xeon).", "r²SCAN single point with band energies (28 atoms, 6×6×6 k-mesh, bands at 47 k-points): 19 s on 16 vCPUs (Intel Xeon).", "Together these used 18 vCPU-minutes."]}}